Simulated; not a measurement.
{"formula": "Ti9GaAl2", "space_group": "P4/mmm", "property": "a calculation that gave no result", "of": {"calculation": "the spins' linear response", "settings": {"transition": "Néel", "functional": "r2SCAN"}}, "method": {"name": "the spins' linear response, for the crystal as relaxed in r²SCAN", "program": "dft"}, "caution": "The crystal's structure or ground state is in some doubt; see the notes after the results.", "structure": {"cell": {"a": 4.039, "c": 12.081}, "sites": [["Ti", "1a", 0, 0, 0], ["Ti", "2e", 0, 0.5, 0.5], ["Ti", "2g", 0, 0, 0.3316], ["Ti", "4i", 0, 0.5, 0.1652], ["Ga", "1c", 0.5, 0.5, 0], ["Al", "2h", 0.5, 0.5, 0.3328]], "relaxed_in": "r²SCAN", "starting_structure": "a calculated one from the Alexandria database"}, "ground_state": {"method": "r²SCAN", "program": "dft", "energy_above_hull_meV_per_atom": 24, "magnetic_order": "antiferromagnetic", "kind_of_order_is_decided_in_this_method": false}, "notes_on_the_results": {"notes": ["The calculation in r²SCAN gave no ordering temperature. The response couldn't be completed, as happens where a moment dies on the finer mesh or the state is unstable, so there are no values.", "The remaining notes are on the crystal's structure and ground state.", "The magnetic order is undecided, since the lowest states are too close to rank with confidence. DFT often gives a metal weak moments that the real one lacks, so this one's may not be real."]}, "run_times": {"this_calculation": ["r²SCAN single point (12 atoms, 100 k-points, spin-polarised, light settings): 21 s on 4 vCPUs (AMD EPYC).", "r²SCAN single point with exchange couplings, stopped by an error (12 atoms, 432 k-points, spin-polarised): 10 min on 16 vCPUs (AMD EPYC).", "Together these used 2.8 vCPU-hours."]}}